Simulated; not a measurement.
{"formula": "Cu5Ga", "space_group": "C2/m", "property": "electric field gradients and quadrupole couplings", "method": {"name": "r²SCAN", "program": "dft", "known_error": "In our tests on 74 crystals, 83 quadrupole couplings of various elements lay typically 10% from the measured ones, and within 25% four times in five, though small ones can be far off."}, "notes": ["The gradients are for atoms at rest. Vzz is the tensor's principal value of largest size. A coupling is the size of eQVzz/h, for the isotope's tabulated quadrupole moment Q (Stone, IAEA, INDC(NDS)-0833, 2021). A site's number counts its element's sites in the structure's order."], "caution": "Some of these results are doubtful; see the notes after them.", "values": {"sites": {"Cu1": {"Vzz_1e21_V_per_m2": 2.45, "asymmetry": 0.43, "Vzz_axis": "along c (towards a neighbouring Ga)", "isotope": "63Cu", "quadrupole_coupling_size_MHz": 13.0, "highest_NQR_line_MHz": 6.7}, "Cu2": {"Vzz_1e21_V_per_m2": 1.28, "asymmetry": 0.86, "Vzz_axis": "at 64° to its shortest bond (to Cu)", "isotope": "63Cu", "quadrupole_coupling_size_MHz": 6.78, "highest_NQR_line_MHz": 3.78}, "Cu3": {"Vzz_1e21_V_per_m2": -1.56, "asymmetry": 0.23, "Vzz_axis": "at 48° to its shortest bond (to Cu)", "isotope": "63Cu", "quadrupole_coupling_size_MHz": 8.29, "highest_NQR_line_MHz": 4.18}, "Ga": {"Vzz_1e21_V_per_m2": 0.57, "asymmetry": 0.5, "isotope": "69Ga", "quadrupole_coupling_size_MHz": 2.36, "highest_NQR_line_MHz": 1.23}}}, "structure": {"cell": {"a": 8.12, "b": 3.649, "c": 5.113, "beta": 109.33}, "sites": [["Cu", "2a", 0, 0, 0], ["Cu", "4i", 0.3322, 0, 0.6701], ["Cu", "4i", 0.3339, 0, 0.1639], ["Ga", "2c", 0, 0, 0.5]], "relaxed_in": "r²SCAN", "starting_structure": "a calculated one from the Alexandria database"}, "ground_state": {"method": "r²SCAN", "program": "dft", "energy_above_hull_meV_per_atom": 7, "magnetic_order": "none"}, "notes_on_the_results": {"notes": ["By Löwdin's projections, Cu1's d orbitals hold 9.77 electrons, and dxy + dx²−y² − (dxz + dyz)/2 − dz² is +0.04, with z along the axis of Vzz; Cu2's d orbitals hold 9.76 electrons, and dxy + dx²−y² − (dxz + dyz)/2 − dz² is +0.02, with z along the axis of Vzz; Cu3's d orbitals hold 9.77 electrons, and dxy + dx²−y² − (dxz + dyz)/2 − dz² is −0.02, with z along the axis of Vzz. These counts move charge from anions to cations, so they compare only between sites with like neighbours, and to about 0.03 electron. A positive imbalance makes Vzz more positive, but uneven p orbitals, which aren't counted, often outweigh it.", "At Ga, a coarser mesh of k-points may change the gradient by up to a quarter, or by 0.04 × 10²¹ V/m² where it is small.", "Where the asymmetry is near 1, Vzz's sign and axis say little.", "The remaining notes are on the crystal's structure and ground state.", "The crystal lies 7 meV per atom above another structure of this formula, one built by analogy with a form of Cu₅Al, in space group P-62m."]}, "run_times": {"this_property": ["r²SCAN single point with electric field gradients, 2 runs (6 atoms): 19 s (2,800 k-points) and 47 s (5,808 k-points) on 16 vCPUs (Intel Xeon).", "r²SCAN single point (6 atoms, 1,280 k-points): 42 s on 4 vCPUs (AMD EPYC).", "Together these used 20 vCPU-minutes."]}}